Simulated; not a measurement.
{"formula": "Sr2MnWO6", "space_group": "P2_1/c", "property": "surface energy and band edges", "of": {"face": "(1 0 -1)", "termination": "O, with O at 0.37 Å and O at 1.15 Å beneath it as cut"}, "method": {"name": "r²SCAN+U (U = 1.7 eV on Mn and 3 eV on W) on a slab", "program": "dft"}, "notes": ["The cut isn't flat, but goes round some atoms.", "With a U, the d or f electrons at a face may have several states, and no other was sought.", "The slab is bare and stoichiometric. A learned potential (PET-OMat) chose its cut and starting positions, from which r²SCAN+U relaxed it.", "The values leave out spin–orbit coupling.", "The remaining notes are on the crystal's structure and ground state.", "In our tests on oxides of divalent Mn or Ni, the gap in r²SCAN with a U was mostly too narrow, by up to 1.8 eV.", "r²SCAN+U can choose the wrong magnetic order, or give one to a crystal that really has none."], "caution": "Some of these results are doubtful; see the notes after them.", "structure": {"cell": {"a": 5.679, "b": 5.694, "c": 9.819, "beta": 125.24}, "sites": [["Sr", "4e", 0.2543, 0.028, 0.7495], ["Mn", "2a", 0, 0, 0], ["W", "2d", 0.5, 0, 0.5], ["O", "4e", 0.2006, 0.0135, 0.2648], ["O", "4e", 0.2665, 0.7041, 0.0325], ["O", "4e", 0.3332, 0.2323, 0.0347]], "relaxed_in": "r²SCAN+U (U = 1.7 eV on Mn and 3 eV on W)", "starting_structure": "a measured one from the Crystallography Open Database", "slab": {"atoms": 80, "thickness_A": 11.4, "surface_cell": {"a": 5.69, "b": 16.04, "gamma": 90.0}}}, "values": {"surface_energy_J_per_m2": null, "ionisation_energy_eV": null, "electron_affinity_eV": null}, "ground_state": {"method": "r²SCAN+U", "program": "dft", "energy_above_hull_meV_per_atom": 0, "magnetic_order": "antiferromagnetic"}, "notes_on_the_results": {"notes": ["More than 3.5 Å below the face, neighbouring atoms move 0.5 Å against each other as the slab relaxes, so it may no longer be a piece of this crystal. So its figures are unreliable, and none is given as a value.", "The cut breaks 17.5 Sr–O (2.52 to 2.82 Å) and 8.8 Mn–O (2.16 to 2.17 Å) bonds per nm², besides 4.4 Sr–O (3.19 Å) contacts, for the two new faces together.", "The remaining notes are on the crystal's structure and ground state.", "In rougher runs, whose k-points may differ, another magnetic order has nearly the lowest one's energy, and a gap in r²SCAN+U that is about 0.4 eV narrower."], "on_the_method": {"known_error": "None applies, since it gives no value."}}, "run_times": {"this_property": ["The learned potential PET-OMat, first guess at the structure, which DFT may not use (40 atoms): 10 s on 4 vCPUs (AMD EPYC).", "The learned potential PET-OMat, screening and relaxations of candidate slabs, 4 runs: from 92 s (at most 96 atoms, 1 face) to 8.7 min (at most 200 atoms, 9 faces) on 16 vCPUs, summing to 20 min.", "r²SCAN+U relaxation in a fixed cell, 7 runs (spin-polarised, cell with vacuum): from 2.1 min (80 atoms, 4 k-points, 9 steps) to 7.4 min (120 atoms, 6 k-points, 12 steps) on 16 vCPUs (AMD EPYC), summing to 29 min.", "r²SCAN+U single point, 14 runs (spin-polarised): from 24 s (40 atoms, 24 k-points) to 4.7 min (120 atoms, 9 k-points, cell with vacuum) on 16 vCPUs (AMD EPYC), summing to 30 min.", "r²SCAN+U single point with band energies, 4 runs (spin-polarised): from 15 s (40 atoms, 18 k-points, bands at 1 k-point) to 11 min (120 atoms, 8 k-points, bands at 22 k-points, cell with vacuum) on 16 vCPUs (AMD EPYC), summing to 29 min.", "HSE06 single point with band energies (40 atoms, 18 k-points, bands at 5 k-points, spin-polarised): 1.8 min on 32 vCPUs (AMD EPYC).", "HSE06 single point, 3 runs (80 atoms, spin-polarised, cell with vacuum): from 69 min (6 k-points) to 1.7 h (4 k-points) on 32 vCPUs (AMD EPYC), summing to 4.4 h.", "Together these used 170 vCPU-hours.", "These runs were for 4 cuts of its faces together."]}}